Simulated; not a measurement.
{"formula": "SiC", "space_group": "P6_3mc", "property": "surface energy and band edges", "of": {"face": "(0 0 0 1)", "terminations": ["C, with Si at 0.62 Å beneath it as cut", "Si, with C at 0.63 Å beneath it as cut"]}, "method": {"name": "r²SCAN on a slab", "program": "dft"}, "notes": ["The cut breaks 12.2 Si–C (1.89 Å) bonds per nm², for the two new faces together.", "The slab's two sides differ, so its energy and stress are their means, and any pair of numbers is in the order of the terminations.", "The slab is bare and stoichiometric. A learned potential (PET-OMat) chose its cut.", "The remaining notes are on the crystal's structure and ground state.", "The gap in r²SCAN is typically 20 to 30% too narrow, by our tests."], "caution": "Some of these results are doubtful; see the notes after them.", "structure": {"cell": {"a": 3.078, "c": 40.289}, "sites": [["Si", "2a", 0, 0, 0], ["Si", "2a", 0, 0, 0.125], ["Si", "2a", 0, 0, 0.2501], ["Si", "2b", "1/3", "2/3", 0.0625], ["Si", "2b", "1/3", "2/3", 0.3125], ["Si", "2b", "1/3", "2/3", 0.4376], ["Si", "2b", "1/3", "2/3", 0.6876], ["Si", "2b", "1/3", "2/3", 0.8751], ["C", "2a", 0, 0, 0.0469], ["C", "2a", 0, 0, 0.1719], ["C", "2a", 0, 0, 0.297], ["C", "2b", "1/3", "2/3", 0.1095], ["C", "2b", "1/3", "2/3", 0.3594], ["C", "2b", "1/3", "2/3", 0.4844], ["C", "2b", "1/3", "2/3", 0.7346], ["C", "2b", "1/3", "2/3", 0.9221]], "relaxed_in": "r²SCAN", "starting_structure": "a calculated one from the Materials Project", "slab": {"atoms": 64, "thickness_A": 80.6, "surface_cell": {"a": 3.08, "b": 3.08, "gamma": 120.0}}}, "values": {"mean_surface_energy_J_per_m2": null, "ionisation_energy_eV": null, "electron_affinity_eV": null}, "ground_state": {"method": "r²SCAN", "program": "dft", "energy_above_hull_meV_per_atom": 0, "magnetic_order": "none"}, "notes_on_the_results": {"notes": ["As cut, the slab has an electric field inside, from a polar cut or from charge that passes between its sides, and it wasn't relaxed. Another termination of this face needn't have one. Such a field tilts a slab's levels, and makes its energy depend on its thickness. So its figures are unreliable, and none is given as a value.", "The remaining notes are on the crystal's structure and ground state.", "One structure of this formula that might lie lower, SiC (a second form in space group R3m, with 98 atoms in its primitive cell), went uncalculated, so the energy above the hull may be too low."], "on_the_method": {"known_error": "None applies, since it gives no value."}}, "run_times": {"this_property": ["The learned potential PET-OMat, first guess at the structure, which DFT may not use (32 atoms): 14 s on 4 vCPUs (AMD EPYC).", "The learned potential PET-OMat, screening and relaxations of candidate slabs, 5 runs: from 88 s (at most 128 atoms, 1 face) to 5.0 min (at most 200 atoms, 1 face) on 16 vCPUs, summing to 16 min.", "r²SCAN relaxation in a fixed cell, 9 runs (cell with vacuum): from 1.8 min (128 atoms, 6 k-points, 7 steps) to 9.8 min (192 atoms, 12 k-points, 7 steps) on 16 vCPUs (AMD EPYC), summing to 41 min.", "r²SCAN single point, 23 runs: from 23 s (64 atoms, 49 k-points, cell with vacuum) to 16 min (192 atoms, 36 k-points, cell with vacuum) on 16 vCPUs (AMD EPYC), summing to 1.8 h.", "r²SCAN single point, 3 runs (32 atoms): from 15 s (49 k-points) to 35 s (70 k-points) on 4 vCPUs (AMD EPYC), summing to 83 s.", "HSE06 single point (32 atoms, 64 k-points): 35 s on 16 vCPUs (AMD EPYC).", "r²SCAN single point with band energies, 2 runs (32 atoms, bands at 1 k-point): 16 s (64 k-points) and 16 s (49 k-points) on 4 vCPUs (AMD EPYC).", "HSE06 single point, 3 runs (128 atoms, 7 k-points, cell with vacuum): 1.8 to 6.6 h each on 32 vCPUs (AMD EPYC), summing to 13 h.", "HSE06 single point, with its SCF unconverged, 2 runs (128 atoms, 7 k-points, cell with vacuum): 17 to 24 min each on 32 vCPUs (AMD EPYC).", "Together these used 487 vCPU-hours.", "These runs were for 6 cuts of its faces together."]}}